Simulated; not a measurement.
{"formula": "Cs3Bi2PuTe6", "space_group": "C2/m", "property": "orbital make-up of the electronic states", "method": {"name": "r²SCAN+rVV10, with Löwdin's projections of the states", "program": "our DFT code", "known_error": "In our tests on 61 crystals, our DFT code and VASP agreed within 0.05 eV on a centre and 1 point on a share nine times in ten, but another choice of orbitals often changes a share by 10 to 60% of itself, and typically moves a centre by 0.1 eV, or by 0.3 for an early metal's d and 0.7 for a metal's p."}, "notes": ["Our DFT code projects the states on free atoms' orbitals, made orthogonal by Löwdin's method, and our own script averages over energy, so counts and shares are approximate.", "A shell's centre is the mean energy of the middle 80% of its filled states, over all its element's atoms, and its marks are the means around their 10% and 90% points. Its count includes its share of the bonds, so a formally empty shell has one too.", "In reality the 5f states of Pu are much changed by spin–orbit coupling and by correlation, which are left out, so their figures are only a rough guide.", "The shares of the highest filled and the lowest empty state are means over any states that are degenerate with them. Those within 0.3 eV can differ, since a flatter band nearby can outweigh that state.", "The rest of the states lies in shells that aren't named, such as most elements' outer s, or in no orbital, as between the atoms. Most metals' empty p shells aren't projected on, so their neighbours' counts and shares take in part of that weight.", "The empty d shell of Cs isn't projected on, so the other atoms' shares take in part of that weight.", "The d shell of Pu is wide enough to take in part of the neighbours' states, so its weight in the filled states can be too high.", "These states are calculated without spin–orbit coupling, which would split Bi 6p, Cs 5p and Te 5p, and could mix or swap the make-up of the band edges.", "The remaining notes are on the crystal's structure and ground state.", "A partly filled 5f shell has several states in r²SCAN, and a calculation can end in one that is up to 0.1 eV per atom above the lowest, with another gap and another ranking of the magnetic orders.", "The ground state's two gaps alone don't show whether spin–orbit coupling has inverted the bands.", "With moments on an open 5f shell, the gap in r²SCAN+rVV10 was typically one to two thirds of HSE06's in our tests, both without spin–orbit coupling, which may narrow them.", "With spin–orbit coupling a gap in r²SCAN+rVV10 is usually too narrow, unless the bands are inverted, so it needn't be nearer the real one than the gap without.", "r²SCAN+rVV10 can choose the wrong magnetic order, or give one to a crystal that really has none."], "caution": "The crystal's structure or ground state is in some doubt; see the notes after the results.", "values": {"filled_shells": {"Cs 5p": {"electrons_per_atom": 6.0, "centre_eV": -8.87, "lower_mark_eV": -9.3, "upper_mark_eV": -8.6}, "Bi 6s": {"electrons_per_atom": 2.0, "centre_eV": -10.51, "lower_mark_eV": -12.2, "upper_mark_eV": -4.1}, "Bi 6p": {"electrons_per_atom": 2.5, "centre_eV": null, "lower_mark_eV": null, "upper_mark_eV": -2.1}, "Pu 6d": {"electrons_per_atom": 2.0, "centre_eV": null, "lower_mark_eV": null, "upper_mark_eV": -1.0}, "Pu 5f": {"electrons_per_atom": 5.3, "centre_eV": -0.55, "lower_mark_eV": -1.4, "upper_mark_eV": 0.0}, "Te 5s": {"electrons_per_atom": 1.8, "centre_eV": -10.19, "lower_mark_eV": -11.4, "upper_mark_eV": -8.3}, "Te 5p": {"electrons_per_atom": 4.7, "centre_eV": -1.65, "lower_mark_eV": -3.4, "upper_mark_eV": -0.7}}, "shares_within_0.3_eV_of_the_valence_band_top_percent": {"Pu 5f": 77, "Te 5p": 20, "Bi 6p": 1, "Bi 6s": 1, "the rest": 1}, "shares_within_0.3_eV_of_the_conduction_band_bottom_percent": {"Pu 5f": 86, "Te 5p": 10, "Bi 6p": 1, "the rest": 2}, "shares_of_the_highest_filled_state_percent": {"Pu 5f": 97, "Te 5p": 2}, "shares_of_the_lowest_empty_state_percent": {"Pu 5f": 86, "Te 5p": 9, "Bi 6p": 3, "the rest": 2}, "other_spins_edge_below_the_valence_band_top_eV": 0.52, "other_spins_edge_above_the_conduction_band_bottom_eV": 0.61, "top_and_bottom_have_opposite_spins": false}, "structure": {"cell": {"a": 7.979, "b": 13.81, "c": 9.247, "beta": 106.85}, "sites": [["Cs", "2a", 0, 0, 0], ["Cs", "4g", 0, 0.3331, 0], ["Bi", "4h", 0, 0.1668, 0.5], ["Pu", "2d", 0, 0.5, 0.5], ["Te", "4i", 0.2304, 0, 0.6953], ["Te", "8j", 0.2321, 0.3331, 0.6937]], "relaxed_in": "r²SCAN+rVV10", "starting_structure": "a calculated one from the Alexandria database"}, "ground_state": {"method": "r²SCAN+rVV10", "program": "our DFT code", "energy_above_hull_meV_per_atom": 3, "magnetic_order": "ferromagnetic"}, "notes_on_the_results": {"notes": ["Part of Bi 6p lies far down, among the s bands, which pull its lower mark down to −8.4 eV, and can pull its centre too, which comes out at −3.34 eV, so neither is given as a value.", "Part of Pu 6d lies far down, among the s bands, which pull its lower mark down to −10.7 eV, and can pull its centre too, which comes out at −3.40 eV, so neither is given as a value.", "Energies are from the valence-band top, and states are counted down to −12 eV, or −17 for Cs 5p, Bi 6s, Bi 6p, Pu 6d, Te 5s and Te 5p. A shell may have gaps between its marks, so its centre is a mean and needn't be a level. Weight in a distant band can pull a mark far out, and the centre too.", "The highest energy at which Cs 5p holds most of the states is −8.27 eV, with no empty range between that and the next filled states.", "The remaining notes are on the crystal's structure and ground state.", "The ground state's moments on plutonium are the spins alone, without the orbital moments that spin–orbit coupling brings. The real moments on plutonium, and their order, may be quite different, or they may vanish."]}, "run_times": {"this_property": ["Our DFT code, r²SCAN+rVV10 single point with density of states (12 atoms, 48 k-points, 567-point k-mesh for the density of states, spin-polarised): 5.3 min on 16 vCPUs (Intel Xeon)."]}}